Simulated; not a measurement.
{"formula": "LaGeSb", "space_group": "Cmcm", "property": "orbital make-up of the electronic states", "method": {"name": "r²SCAN+rVV10, with Löwdin's projections of the states", "program": "our DFT code", "known_error": "In our tests on 61 crystals, our DFT code and VASP agreed within 0.05 eV on a centre and 1 point on a share nine times in ten, but another choice of orbitals often changes a share by 10 to 60% of itself, and typically moves a centre by 0.1 eV, or by 0.3 for an early metal's d and 0.7 for a metal's p."}, "notes": ["Our DFT code projects the states on free atoms' orbitals, made orthogonal by Löwdin's method, and our own script averages over energy, so counts and shares are approximate.", "A shell's centre is the mean energy of the middle 80% of its filled states, over all its element's atoms, and its marks are the means around their 10% and 90% points. Its count includes its share of the bonds, so a formally empty shell has one too.", "Energies are from the Fermi level, and states are counted down to −12 eV, or −17 for La 5d, Ge 4s, Ge 4p, Sb 5s and Sb 5p. A shell may have gaps between its marks, so its centre is a mean and needn't be a level. Weight in a distant band can pull a mark far out, and the centre too.", "Densities of states are of both spins, and are converged to about 5%, except beside narrow peaks and in dips. Those at the Fermi level are averaged over about 0.1 eV, so beside a steep edge they take in its tail.", "The rest of the states lies in shells that aren't named, such as most elements' outer s, or in no orbital, as between the atoms. Most metals' empty p shells aren't projected on, so their neighbours' counts and shares take in part of that weight.", "The d shell of La is wide enough to take in part of the neighbours' states, so its weight in the filled states and at the Fermi level can be too high.", "The f shell of La is empty in the free atom, so its count is mixed in from other states, and its weight in the filled states and at the Fermi level depends much on the projection.", "These states are calculated without spin–orbit coupling, which would split Sb 5p."], "values": {"filled_shells": {"La 5d": {"electrons_per_atom": 2.2, "centre_eV": -2.41, "lower_mark_eV": -8.2, "upper_mark_eV": -0.7}, "La 4f": {"electrons_per_atom": 0.2, "centre_eV": -1.54, "lower_mark_eV": -5.3, "upper_mark_eV": -0.2}, "Ge 4s": {"electrons_per_atom": 1.4, "centre_eV": -8.18, "lower_mark_eV": -10.2, "upper_mark_eV": -4.7}, "Ge 4p": {"electrons_per_atom": 2.7, "centre_eV": -2.28, "lower_mark_eV": -6.0, "upper_mark_eV": -0.9}, "Sb 5s": {"electrons_per_atom": 1.6, "centre_eV": -9.23, "lower_mark_eV": -11.4, "upper_mark_eV": -4.5}, "Sb 5p": {"electrons_per_atom": 3.3, "centre_eV": -2.82, "lower_mark_eV": -6.8, "upper_mark_eV": -1.0}}, "states_at_the_fermi_level_per_eV_per_atom": 0.29, "mean_states_per_eV_per_atom_in_ranges_from_the_fermi_level": {"−1.5 to 0 eV": 0.56, "−0.3 to 0 eV": 0.31, "0 to 0.3 eV": 0.29, "0 to 1.5 eV": 0.41}, "shares_at_the_fermi_level_percent": {"La 5d": 36, "Sb 5p": 26, "Ge 4p": 22, "La 4f": 8, "Sb 5s": 4, "Ge 4s": 1, "the rest": 3}, "states_at_the_fermi_level_per_eV_per_atom_of_its_element": {"La 5d": 0.32, "La 4f": 0.071, "Ge 4s": 0.007, "Ge 4p": 0.19, "Sb 5s": 0.04, "Sb 5p": 0.23}}, "structure": {"cell": {"a": 4.423, "b": 17.733, "c": 4.132}, "sites": [["La", "4c", 0, 0.1018, 0.25], ["Ge", "4c", 0, 0.4564, 0.25], ["Sb", "4c", 0, 0.748, 0.25]], "relaxed_in": "r²SCAN+rVV10", "starting_structure": "a calculated one, made by putting other elements into a structure from the Materials Project or the Crystallography Open Database and relaxing it with the learned potential PET-OMat"}, "ground_state": {"method": "r²SCAN+rVV10", "program": "our DFT code", "energy_above_hull_meV_per_atom": 66, "magnetic_order": "none"}, "notes_on_the_results": {"notes": ["Within 1.5 eV of the Fermi level the density of states, per eV and atom and averaged over about 0.1 eV, is highest (1.11) at −1.20 eV. It stays above half of that from −2.88 to −0.83 eV, which reaches beyond those 1.5 eV. Within 1.5 eV of the Fermi level it is lowest (0.21) at −0.45 eV."]}, "run_times": {"this_property": ["Our DFT code, r²SCAN+rVV10 single point with density of states (6 atoms, 576 k-points, 3,600-point k-mesh for the density of states): 31 s on 16 vCPUs (AMD EPYC)."]}}